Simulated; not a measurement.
{"molecule": "MoH(CO)2", "what": "How dicarbonylhydridomolybdenum ionises, takes up an electron and breaks into ions, in the gas", "formula": "C2HMoO2", "ligands": {"CO": "carbonyl"}, "about": "Each species is calculated as one molecule in vacuum, in its lowest form found. Molecules are chosen to fill series, and some have never been made.", "series": ["The ions of MH(CO)2, in the gas", "The ions of Mo(CO)2X, in the gas", "The ions of MoH(CO)ₙ, in the gas", "Ions by the loss of H from MH(CO)2, in the gas", "Ions by the loss of X from Mo(CO)2X, in the gas", "Ions by the loss of H from MoH(CO)ₙ, in the gas", "Ions by the loss of CO from MH(CO)2, in the gas", "Ions by the loss of CO from Mo(CO)2X, in the gas", "Ions by the loss of CO from MoH(CO)ₙ, in the gas"], "method": {"program": "PySCF 2.15.1, with density fitting. Our own code converges most of its orbitals, by direct minimisation, moves the atoms, and does some of its sums in a faster order.", "structures": "Relaxed in ωB97X-D3(BJ) and def2-TZVP (def2-SVP on C and H past 12 atoms), with core potentials beyond Kr, and with diffuse s and p functions for an anion. Differences of its forces gave the harmonic vibrations. Hirshfeld's charges and spins rest on spherical, spin-restricted Hartree–Fock atoms in their ground configurations, with fractional fillings.", "search": "A neutral's shapes, conformers and spins were searched with the learned potential OrbMol-v2, and then with DFT. Each ion was relaxed in its likely spins, first in def2-SVP, from the neutral's structure, from forms that the potential proposed and, with up to 8 atoms, from stretched and bent ones. It's the lowest form that any start reached, even if its bonds changed. Other isomers weren't searched for, and may lie lower.", "energies": "Differences of single points on those structures, with all electrons and scalar relativity (X2C), in x2c-TZVPPall with diffuse s, p and d functions (on H, x2c-TZVPall with a diffuse s). Each electronic state is the lowest found in ωB97X-D3(BJ), and the other methods start from it. Open shells are unrestricted, and so is a singlet where that was found to lower it. The main method is ωB97M-V, whose VV10 term is added after convergence, and B2GP-PLYP is a double hybrid. Each species has the spin that is lowest in ωB97M-V, unless all three other functionals put another lower. PBE0, and r²SCAN more so, tend to spread a hole or an extra electron too widely, which makes such ions too stable. An anion counts only if it holds its electron, in ωB97M-V and at its own structure, since the energy of one that doesn't depends on the basis.", "CCSD(T)": "On BHandHLYP's determinant of the same state, in x2c-QZVPPall with diffuse s to f functions (on H, x2c-TZVPPall with diffuse s and p). The empty orbitals are cut to the natural ones with fillings over about 10⁻⁴, and MP2 adds the rest. The valence is correlated, with the outer core of groups 1 to 12 and the filled d shell of groups 13 and 14. It isn't extrapolated to a complete basis.", "shared_terms": "Every method's value includes the same spin–orbit shift, from two-component X2C with Boettger's screening, in a split-valence basis, with 30% exact and 70% non-collinear Slater exchange, whose spin part is scaled where a transition metal's spin would otherwise change. In tests that scaling itself lowered a state by up to 0.14 eV (2% of an ionisation energy), and which states had it isn't recorded. The shift can also miss much of a degenerate level's lowering, which matters most in small radicals of heavy metals. Adiabatic values and thresholds are for 0 K, with the same unscaled zero-point energies. Vertical ones have none. An affinity is positive where the anion lies below the neutral.", "neutrals_whose_search_was_refined_in_PBE0-D3(BJ)_in_dft": ["Mo(CO)2", "CO"]}, "checks_against_measurements": ["On 24 measured vertical ionisation energies of transition metals' compounds (d⁰ and d¹⁰ halides and oxides, metallocenes and two carbonyls), ωB97M-V is off by a mean of 0.22 eV (2.3%), which passes the limit of 5% that was set beforehand, as do its trends. It had no case like this one, so this counts as unchecked.", "On 23 measured adiabatic ionisation energies of transition metals' compounds (small oxides, carbonyls, Cp compounds and three monofluorides), ωB97M-V is off by a mean of 0.22 eV (2.9%), which passes the limit of 5% that was set beforehand, as do its trends. It had no case like this one, so this counts as unchecked.", "On 36 measured adiabatic electron affinities of transition metals' compounds (mostly oxides and carbonyls, with only two halides), ωB97M-V is off by a mean of 0.20 eV (9.8%), which passes the limit of 12% that was set beforehand, as do its trends. It had no case like this one, so this counts as unchecked.", "On 14 measured vertical detachment energies (two thirds of them of metal halides' closed-shell anions), ωB97M-V is off by a mean of 0.13 eV (2.7%), but that is too few to judge. It gave no value for 1 more. Its mean signed error is -2.0%, and its largest is 0.22 eV. Its differences between related molecules are 17% off, and 5 of the 5 that are clearly not zero have the right sign. The other methods' mean errors are PBE0-D3(BJ) 11.1% on 14, r²SCAN-D4 15.0% on 14, B2GP-PLYP-D3(BJ) 5.4% on 14, CCSD(T) 1.2% on 14.", "On 16 measured thresholds of dissociative ionisation (of halomethanes, three hydrides and three carbonyls), ωB97M-V is off by a mean of 0.25 eV (2.1%), which passes the limit of 3% that was set beforehand, as do its trends. It had no case like this one, so this counts as unchecked.", "Vertical affinities and the other thresholds have no check of their own."], "check_of_the_search": "120 of these molecules, of up to 25 atoms, were drawn at random and calculated again from other starts, with twice the search. Of 63 main-group ones, 59 kept their ionisation energies and adiabatic affinity within 0.05 eV (about 0.5% of an ionisation energy), and in 1 a value changed by over 0.2 eV or only one search found the ion. Of 57 with a transition metal, 54 kept their ionisation energies and adiabatic affinity within 0.05 eV (about 0.5% of an ionisation energy), and in none a value changed by over 0.2 eV or only one search found the ion.", "check_in_a_second_code": "Psi4 1.11 repeated ωB97M-V's single points for 56 small molecules drawn at random, from its own first guess and with no search for the electronic state. Of 99 adiabatic ionisation energies and affinities, 88 agree within 0.02 eV (about 0.2% of an ionisation energy, or 1% of an affinity), and 9 differ by over 0.1 eV. In 8 of those Psi4's total energies are the higher, as they would be if it stopped in a higher state. The median difference is 0.3 meV. ", "doubts": ["Some of these results are doubtful; see the notes after them."], "ionisation": {"vertical_ionisation_energy": {"eV": {"ωB97M-V": 7.75, "PBE0-D3(BJ)": 7.89, "r²SCAN-D4": 7.93, "B2GP-PLYP-D3(BJ)": 8.0, "CCSD(T)": 7.9}, "agreement": "They agree on its sign, and span 0.25 eV (3% of ωB97M-V's).", "of_which_eV": {"spin–orbit": 0.0}}, "adiabatic_ionisation_energy": {"eV": {"ωB97M-V": 7.27, "PBE0-D3(BJ)": 7.51, "r²SCAN-D4": 7.65, "B2GP-PLYP-D3(BJ)": 7.63, "CCSD(T)": 7.51}, "agreement": "They agree on its sign, and span 0.38 eV (5% of ωB97M-V's).", "of_which_eV": {"zero-point": 0.0, "spin–orbit": 0.0}}, "the_ion's_relaxation_from_the_neutral's_structure_in_ωB97M-V_eV": -0.48, "the_orbital_that_is_emptied_in_ωB97M-V": {"percent_on": {"Mo 4d": 76, "O 2p": 14, "C 2p": 8}, "rms_radius_Å": 1.6, "without_that_electron_it_is_a": "triplet"}}, "attachment": {"vertical_electron_affinity": {"eV": {"ωB97M-V": 1.14, "PBE0-D3(BJ)": 1.24, "r²SCAN-D4": 1.27, "B2GP-PLYP-D3(BJ)": 1.51, "CCSD(T)": 1.44}, "agreement": "They agree on its sign, and span 0.37 eV (32% of ωB97M-V's).", "of_which_eV": {"spin–orbit": 0.0}}, "adiabatic_electron_affinity": {"eV": {"ωB97M-V": 1.52, "PBE0-D3(BJ)": 1.62, "r²SCAN-D4": 1.63, "B2GP-PLYP-D3(BJ)": 1.66, "CCSD(T)": 1.71}, "agreement": "They agree on its sign, and span 0.19 eV (12% of ωB97M-V's).", "of_which_eV": {"zero-point": 0.06, "spin–orbit": 0.0}}, "anion's_vertical_detachment_energy": {"eV": {"ωB97M-V": 2.52, "PBE0-D3(BJ)": 2.63, "r²SCAN-D4": 2.71, "B2GP-PLYP-D3(BJ)": 2.86, "CCSD(T)": 2.73}, "agreement": "They agree on its sign, and span 0.34 eV (13% of ωB97M-V's).", "of_which_eV": {"spin–orbit": 0.0}}, "the_ion's_relaxation_from_the_neutral's_structure_in_ωB97M-V_eV": -0.33, "the_extra_electron's_orbital_in_the_relaxed_anion_in_ωB97M-V": {"percent_on": {"Mo 4d": 59, "O 2p": 21, "C 2p": 17}, "rms_radius_Å": 1.7, "without_that_electron_it_is_a": "quartet"}}, "breaking": {"a_threshold_is": "The least energy that an electron has to bring, for two parts at rest in their lowest forms. An ion can appear later than that, since no barrier or rate of breaking is calculated, and attachment happens only at the molecule's resonances, which aren't calculated either. A negative threshold means that the step gives out energy. To break a bond into neutrals or an ion pair, an electron usually has to excite the molecule first, which can take several eV more than the energy given. Only the breaks that are listed were calculated, and another, such as one within a ligand or the loss of H2 or HX, may need less.", "breaks": [{"parts": [{"species": "Mo(CO)2", "name": "dicarbonylmolybdenum", "spins": {"Mo(CO)2": "triplet", "Mo(CO)2⁺": "sextet", "Mo(CO)2⁻": "doublet"}, "in_ωB97M-V_eV": {"adiabatic ionisation energy": 6.62, "adiabatic electron affinity": 1.09}}, {"species": "H", "name": "hydrogen atom", "spins": {"H": "doublet", "H⁺": "singlet", "H⁻": "singlet"}, "in_ωB97M-V_eV": {"adiabatic ionisation energy": 13.45, "adiabatic electron affinity": 0.76}}], "thresholds": [{"bond dissociation energy at 0 K": "MoH(CO)2 → Mo(CO)2 + H", "eV": {"ωB97M-V": 2.85, "PBE0-D3(BJ)": 2.7, "r²SCAN-D4": 2.78, "B2GP-PLYP-D3(BJ)": 2.72, "CCSD(T)": 2.82}, "agreement": "They agree on its sign, and span 0.15 eV (5% of ωB97M-V's).", "of_which_eV": {"zero-point": -0.18, "spin–orbit": 0.0}}, {"dissociative ionisation": "e⁻ + MoH(CO)2 → Mo(CO)2⁺ + H + 2 e⁻", "eV": {"ωB97M-V": 9.47, "PBE0-D3(BJ)": 9.77, "r²SCAN-D4": 10.11, "B2GP-PLYP-D3(BJ)": 9.85, "CCSD(T)": 9.63}, "agreement": "They agree on its sign, and span 0.64 eV (7% of ωB97M-V's).", "of_which_eV": {"zero-point": -0.22, "spin–orbit": 0.0}, "dissociation_energy_of_MoH(CO)2⁺_into_these_in_ωB97M-V_eV": 2.2}, {"dissociative ionisation": "e⁻ + MoH(CO)2 → Mo(CO)2 + H⁺ + 2 e⁻", "eV": {"ωB97M-V": 16.3, "PBE0-D3(BJ)": 16.34, "r²SCAN-D4": 16.39, "B2GP-PLYP-D3(BJ)": 16.3, "CCSD(T)": 16.42}, "agreement": "They agree on its sign, and span 0.12 eV (1% of ωB97M-V's).", "of_which_eV": {"zero-point": -0.18, "spin–orbit": 0.0}, "dissociation_energy_of_MoH(CO)2⁺_into_these_in_ωB97M-V_eV": 9.02}, {"dissociative attachment": "e⁻ + MoH(CO)2 → Mo(CO)2⁻ + H", "eV": {"ωB97M-V": 1.76, "PBE0-D3(BJ)": 1.43, "r²SCAN-D4": 1.4, "B2GP-PLYP-D3(BJ)": 1.38, "CCSD(T)": 1.36}, "agreement": "They agree on its sign, and span 0.40 eV (23% of ωB97M-V's).", "of_which_eV": {"zero-point": -0.19, "spin–orbit": -0.01}, "dissociation_energy_of_MoH(CO)2⁻_into_these_in_ωB97M-V_eV": 3.28}, {"dissociative attachment": "e⁻ + MoH(CO)2 → Mo(CO)2 + H⁻", "eV": {"ωB97M-V": 2.08, "PBE0-D3(BJ)": 2.12, "r²SCAN-D4": 2.1, "B2GP-PLYP-D3(BJ)": 2.22, "CCSD(T)": 2.1}, "agreement": "They agree on its sign, and span 0.14 eV (7% of ωB97M-V's).", "of_which_eV": {"zero-point": -0.18, "spin–orbit": 0.0}, "dissociation_energy_of_MoH(CO)2⁻_into_these_in_ωB97M-V_eV": 3.61}, {"ion pair": "e⁻ + MoH(CO)2 → Mo(CO)2⁺ + H⁻ + e⁻", "eV": {"ωB97M-V": 8.71, "PBE0-D3(BJ)": 9.19, "r²SCAN-D4": 9.43, "B2GP-PLYP-D3(BJ)": 9.34, "CCSD(T)": 8.91}, "agreement": "They agree on its sign, and span 0.72 eV (8% of ωB97M-V's).", "of_which_eV": {"zero-point": -0.22, "spin–orbit": 0.0}}]}, {"parts": [{"species": "MoH(CO)", "name": "carbonylhydridomolybdenum", "spins": {"MoH(CO)": "sextet", "MoH(CO)⁺": "quintet", "MoH(CO)⁻": "quintet"}, "in_ωB97M-V_eV": {"adiabatic ionisation energy": 6.98, "adiabatic electron affinity": 0.92}}, {"species": "CO", "name": "carbon monoxide", "spins": {"CO": "singlet", "CO⁺": "doublet"}, "in_ωB97M-V_eV": {"adiabatic ionisation energy": 14.21}, "notes": ["No form of CO⁻ was found that holds its electron and lies less than 1 eV above CO, in ωB97X-D3(BJ) and without zero-point energy."]}], "thresholds": [{"bond dissociation energy at 0 K": "MoH(CO)2 → MoH(CO) + CO", "eV": {"ωB97M-V": 1.51, "PBE0-D3(BJ)": 1.9, "r²SCAN-D4": 2.1, "B2GP-PLYP-D3(BJ)": 2.07, "CCSD(T)": 1.7}, "agreement": "They agree on its sign, and span 0.59 eV (39% of ωB97M-V's).", "of_which_eV": {"zero-point": -0.15, "spin–orbit": 0.0}}, {"dissociative ionisation": "e⁻ + MoH(CO)2 → MoH(CO)⁺ + CO + 2 e⁻", "eV": {"ωB97M-V": 8.5, "PBE0-D3(BJ)": 9.01, "r²SCAN-D4": 9.29, "B2GP-PLYP-D3(BJ)": 9.08, "CCSD(T)": 8.76}, "agreement": "They agree on its sign, and span 0.79 eV (9% of ωB97M-V's).", "of_which_eV": {"zero-point": -0.12, "spin–orbit": 0.0}, "dissociation_energy_of_MoH(CO)2⁺_into_these_in_ωB97M-V_eV": 1.22}, {"dissociative ionisation": "e⁻ + MoH(CO)2 → MoH(CO) + CO⁺ + 2 e⁻", "eV": {"ωB97M-V": 15.73, "PBE0-D3(BJ)": 15.88, "r²SCAN-D4": 15.93, "B2GP-PLYP-D3(BJ)": 16.1, "CCSD(T)": 15.7}, "agreement": "They agree on its sign, and span 0.40 eV (3% of ωB97M-V's).", "of_which_eV": {"zero-point": -0.15, "spin–orbit": 0.0}, "dissociation_energy_of_MoH(CO)2⁺_into_these_in_ωB97M-V_eV": 8.45}, {"dissociative attachment": "e⁻ + MoH(CO)2 → MoH(CO)⁻ + CO", "eV": {"ωB97M-V": 0.6, "PBE0-D3(BJ)": 0.82, "r²SCAN-D4": 0.96, "B2GP-PLYP-D3(BJ)": 1.18, "CCSD(T)": 0.63}, "agreement": "They agree on its sign, and span 0.58 eV (97% of ωB97M-V's).", "of_which_eV": {"zero-point": -0.18, "spin–orbit": 0.0}, "dissociation_energy_of_MoH(CO)2⁻_into_these_in_ωB97M-V_eV": 2.12}, {"ion pair": "e⁻ + MoH(CO)2 → MoH(CO)⁻ + CO⁺ + e⁻", "eV": {"ωB97M-V": 14.81, "PBE0-D3(BJ)": 14.8, "r²SCAN-D4": 14.79, "B2GP-PLYP-D3(BJ)": 15.2, "CCSD(T)": 14.63}, "agreement": "They agree on its sign, and span 0.57 eV (4% of ωB97M-V's).", "of_which_eV": {"zero-point": -0.17, "spin–orbit": 0.0}}]}], "notes": ["In ωB97M-V the lowest dissociative ionisation here is e⁻ + MoH(CO)2 → MoH(CO)⁺ + CO + 2 e⁻, at 8.50 eV. It's the lowest in the other methods too.", "In ωB97M-V the lowest dissociative attachment here is e⁻ + MoH(CO)2 → MoH(CO)⁻ + CO, at 0.60 eV. It's the lowest in the other methods too."]}, "structures": [{"species": "MoH(CO)2", "spin": "doublet", "⟨S²⟩_in_ωB97M-V": 0.76, "spins_relaxed": ["doublet", "quartet", "sextet"], "starts_relaxed": {"by the learned potential": 42, "by DFT": 17}, "in_ωB97X-D3(BJ)": {"parts": [{"part": "Mo", "count": 1, "Hirshfeld_charge_e": 0.48, "Hirshfeld_spin": 0.82}, {"part": "H", "count": 1, "distances_Å": {"Mo–H": 1.685}, "Hirshfeld_charge_e": -0.14, "Hirshfeld_spin": 0.01}, {"part": "CO", "count": 2, "distances_Å": {"Mo–C": 1.908}, "Hirshfeld_charge_e": -0.17, "Hirshfeld_spin": 0.08}], "angles_degrees": {"C–Mo–C": [77], "C–Mo–H": [91]}, "zero_point_energy_eV": 0.61, "harmonic_wavenumbers_cm⁻¹": "111 205 370 418 444 472 527 655 675 1926 1955 2077", "atoms_Å": "Mo 0.000 0.000 0.000; H 0.902 -1.037 -0.974; C 1.544 0.426 1.037; O 2.478 0.607 1.689; C -0.047 -1.306 1.390; O 0.004 -2.087 2.236"}}, {"species": "MoH(CO)2⁺", "spin": "triplet", "⟨S²⟩_in_ωB97M-V": 2.01, "spins_relaxed": ["singlet", "triplet", "quintet"], "electronic_energies_of_other_low_spins_over_this_one_eV": {"quintet": {"ωB97M-V": 0.04, "PBE0-D3(BJ)": 0.19, "r²SCAN-D4": 0.3, "B2GP-PLYP-D3(BJ)": 0.14}, "singlet": {"ωB97M-V": 0.32, "PBE0-D3(BJ)": 0.33, "r²SCAN-D4": 0.31, "B2GP-PLYP-D3(BJ)": 0.32, "note": "This is a mixture of spins (⟨S²⟩ is 1.00 in ωB97M-V), so the pure singlet's gap may differ much. It's probably about twice as large."}}, "starts_relaxed": {"by the learned potential": 54, "by DFT": 22}, "in_ωB97X-D3(BJ)": {"parts": [{"part": "Mo", "count": 1, "Hirshfeld_charge_e": 0.83, "Hirshfeld_spin": 1.75}, {"part": "H", "count": 1, "distances_Å": {"Mo–H": 1.652}, "Hirshfeld_charge_e": -0.04, "Hirshfeld_spin": 0.03}, {"part": "CO", "count": 2, "distances_Å": {"Mo–C": 1.999}, "Hirshfeld_charge_e": 0.11, "Hirshfeld_spin": 0.11}], "angles_degrees": {"C–Mo–C": [87], "C–Mo–H": [77]}, "zero_point_energy_eV": 0.611, "harmonic_wavenumbers_cm⁻¹": "97 241 333 363 380 418 448 510 588 2045 2191 2238", "atoms_Å": "Mo 0.000 0.000 0.000; H 1.462 -0.376 -0.672; C 1.307 0.705 1.338; O 2.082 1.058 2.077; C 0.383 -1.821 0.730; O 0.659 -2.834 1.139"}}, {"species": "MoH(CO)2⁻", "spin": "triplet", "⟨S²⟩_in_ωB97M-V": 2.01, "spins_relaxed": ["singlet", "triplet", "quintet"], "electronic_energies_of_other_low_spins_over_this_one_eV": {"singlet": {"ωB97M-V": 0.09, "PBE0-D3(BJ)": 0.06, "r²SCAN-D4": -0.01, "B2GP-PLYP-D3(BJ)": -0.16}}, "starts_relaxed": {"by the learned potential": 54, "by DFT": 17}, "in_ωB97X-D3(BJ)": {"parts": [{"part": "Mo", "count": 1, "Hirshfeld_charge_e": 0.08, "Hirshfeld_spin": 1.83}, {"part": "H", "count": 1, "distances_Å": {"Mo–H": 1.915}, "Hirshfeld_charge_e": -0.31, "Hirshfeld_spin": 0.01}, {"part": "CO", "count": 2, "distances_Å": {"Mo–C": 1.913}, "Hirshfeld_charge_e": -0.39, "Hirshfeld_spin": 0.08}], "angles_degrees": {"C–Mo–C": [70], "C–Mo–H": [145]}, "zero_point_energy_eV": 0.551, "harmonic_wavenumbers_cm⁻¹": "119 225 255 407 490 535 546 547 663 1379 1793 1936", "atoms_Å": "Mo 0.000 0.000 0.000; H -0.039 -0.319 -1.888; C 0.731 1.091 1.392; O 1.160 1.737 2.275; C -0.661 -0.593 1.693; O -1.044 -0.930 2.753"}}], "notes_on_the_results": {"doubts": ["ωB97M-V is 0.40 eV from CCSD(T) for e⁻ + MoH(CO)2 → Mo(CO)2⁻ + H, so the main value is unsure.", "CCSD(T) is unsure, since its triples move it by 0.83 eV for e⁻ + MoH(CO)2 → Mo(CO)2⁺ + H⁻ + e⁻ (and over 0.6 eV for 4 more thresholds).", "The quintet of MoH(CO)2⁺ lies too close to its triplet to be sure of its spin.", "The methods disagree on the spin of MoH(CO)2⁻: the singlet is lower in B2GP-PLYP-D3(BJ), by up to 0.16 eV. The relaxed MoH(CO)2⁻ is taken as the triplet in every method.", "The singlet of Mo(CO)2 lies too close to its triplet to be sure of its spin.", "The methods disagree on the spin of MoH(CO)⁻: the singlet is lower in B2GP-PLYP-D3(BJ), by up to 0.09 eV. The relaxed MoH(CO)⁻ is taken as the quintet in every method.", "In the reference determinant of B2GP-PLYP-D3(BJ), MoH(CO)⁻ is a mixture of spins (⟨S²⟩ is 6.49, against 6.00 for a pure quintet), which makes B2GP-PLYP-D3(BJ) less sure."]}, "run_times": ["search over shapes, conformers and spins, with the learned potential OrbMol-v2, 2 runs (4 to 6 atoms): 19 to 27 s each on 4 vCPUs (Intel Xeon).", "ωB97X-D3(BJ) relaxations of a neutral species, with its vibrations, and its single points in four functionals and with spin–orbit coupling, and its ions at that structure, its Hartree–Fock orbitals and its dipole in small fields, in PySCF, 5 runs (1 to 6 atoms): 6 to 1,464 s each on 4 vCPUs (AMD EPYC, Intel Xeon).", "CCSD(T) in a quadruple-zeta basis, in PySCF, 12 runs (5 to 6 atoms): 181 to 1,035 s each on 16 vCPUs (AMD EPYC, Intel Xeon).", "search over the ions' shapes, conformers and spins, with the learned potential OrbMol-v2, 3 runs (4 to 6 atoms): 36 to 50 s each on 4 vCPUs (AMD EPYC).", "ωB97X-D3(BJ) relaxations of a cation, with its vibrations, and its single points in four functionals and with spin–orbit coupling, in PySCF, 5 runs (1 to 6 atoms): 4 to 1,114 s each on 4 vCPUs (AMD EPYC, Intel Xeon).", "ωB97X-D3(BJ) relaxations of an anion, with its vibrations, and its single points in four functionals and with spin–orbit coupling, in PySCF, 4 runs (1 to 6 atoms): 4 to 1,681 s each on 4 vCPUs (AMD EPYC).", "CCSD(T) in a quadruple-zeta basis, in PySCF, 5 runs (1 to 2 atoms): 4 to 11 s each on 4 vCPUs (AMD EPYC).", "CCSD(T) in a quadruple-zeta basis, in PySCF, 3 runs (4 atoms): 101 to 287 s each on 8 vCPUs (AMD EPYC, Intel Xeon).", "ωB97X-D3(BJ) relaxations of an anion, in PySCF (2 atoms): 14 s on 4 vCPUs (AMD EPYC)."]}